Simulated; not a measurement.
{"case": "P in place of Si at the interface of Ti(0001) on 4H-SiC(0001)", "method": "The results below are calculated by density functional theory, and not measured. Each follows the name of its functional. The learned potential PET-MAD relaxed 59 starting structures. From its lowest and displacements of the best, r²SCAN in our DFT code (PAW, 500 eV, Gaussian smearing of 0.1 eV) relaxed 13 to 0.02 eV/Å on a shifted 4×4 k-mesh, and gave the listed sites' values on 8×8. The slab has a dipole correction. Its two ends are held, at the distance that PET-MAD's relaxation or else the clean cell gave, unless r²SCAN's stress across it was over 0.3 GPa and so reset that. HSE06, also in our DFT code, ran on the whole cell at r²SCAN's structures. Its value is its difference from r²SCAN on 5×5, added to r²SCAN's. Taking that on 4×4 instead moves the energies and shifts that are given by up to 0.03 eV. For 3 of HSE06's sites our DFT code warned that a state with a gap or unpaired electrons might lie lower, which wasn't pursued. Band edges are the bulk crystal's in the same functional, placed in the cell by the potential at its atoms. For the lower density, only each region's lowest site, and any undistorted rival of a distorted one, were relaxed again by r²SCAN in a wider cell, with spin where they had it and values on 3×3. The meshes leave a change of under about 0.03 eV between the densities unresolved. A site has spin only where a moment is given. Nothing has spin–orbit coupling.", "check_against_measurements": "Too few measurements were found to check this method on compounds: r²SCAN missed 5 measured shifts of the barrier, all but one by hydrogen at an unknown density, by 0.06 eV (root mean square), against 0.14 eV for guessing no change. At contacts on Si and Ge the same method failed its checks of both segregation energies and shifts. No measurement tested a segregation or partition energy at a contact on a compound, which site is lowest, the barriers themselves, or any value in HSE06 or at the lower density.", "numerical_checks": "In 24 cases at contacts, r²SCAN single points in VASP came within 0.08 eV of our DFT code's for one segregation energy each and any shift, and a finer k-mesh moved those by up to 0.04 eV. A longer search found no lower site for that energy but for a form of Se in Si that only a dense sheet can take. A slab thinner by a fifth moved four dopants' energies at one contact by up to 0.07 eV from the semiconductor's interior and 0.13 eV from the metal's.", "limits": "This is one ordered interface at 0 K, with one dopant atom in each cell. It has no steps, dislocations, vacancies, clusters or second phases, which can dominate a real sample, and nothing tests whether so much of the dopant would dissolve.", "interface": "Calculated figures here are r²SCAN's, unless another method is named. Ti (hcp, space group P6_3/mmc, with a = 2.93 and c = 4.64 Å before straining) is laid with its (0001) face on 4H-SiC(0001), and its [1 0 −1 0] direction along the semiconductor's [1 0 −1 0]. The semiconductor has r²SCAN's own lattice, and the contact is strained to fit it, by +4.9% both along that direction and across it. That leaves it under a mean tension of 5.9 GPa, which a relaxed film lacks. That stress lowers a dopant's energy inside the contact by about 0.18 eV for each 5 Å³ that it adds, and does the opposite for one that shrinks the crystal. This orientation was picked because it fits a small cell, and needn't be the one in which a real film grows. The 4H-SiC ends in a plane of 4 Si. The next plane has 4 Ti, and the one over it 4 Ti. The bonds from the semiconductor to the contact, up to 1.2 times the sum of the covalent radii, are 12 Si–Ti of 2.66 Å and 4 C–Ti of 2.61 Å. The slab has 23 Å of the semiconductor under 16 Å of the contact. The contact's far face is held on the strained crystal's sites, and is covered by 4 hydrogen atoms, since it turned magnetic when bare. Hydrogen closes every bond of the semiconductor's far face. A thick or doped crystal would screen the semiconductor's polarisation, but this slab doesn't, so an electron's energy falls by 0.025 eV for each Å of depth. The learned potential PET-MAD searched over where the contact begins and how the two lie, with single atoms of Ti added or removed, and r²SCAN relaxed 3 of its lowest structures. The lowest of those was taken. Short anneals with that potential then found no lower arrangement of the same atoms. The search may have missed a lower structure, and kept only abrupt ones, so any mixing or further reaction of the two crystals is left out. The structure wasn't compared with a measured one.", "definitions": "The segregation energy is that of the cell with P on the lowest site found at the interface, less that with it on the lowest found in one side's interior, both in place of Si. It is negative where the dopant prefers the interface, which reaches from about 3.7 Å under the boundary to 4.3 Å over it. The boundary is the height at which 4H-SiC, below, meets Ti. The energies in sites count from that lowest site at the interface. Every cell is neutral and has one dopant, so in an interior too the dopants form a sheet. Its carriers can pass to the other side, 1 to 2 nm away, so that reference isn't a bulk crystal's at a set Fermi level. The shift is the doped cell's barrier for electrons less the clean cell's, from the electrostatic potential at the deep atoms of each side, so that it includes any band bending in the first 1 to 2 nm. The barrier for holes changes by as much the other way. A barrier lies between the Fermi level and a band edge of bulk 4H-SiC, and is negative where the Fermi level is in that band. It wasn't tried in place of C or Ti or as an interstitial, where it may lie lower.", "warnings": ["Some of these results are doubtful; see the notes after them."], "dopant_density_in_1e14_per_cm2": 3.05, "segregation_energy_eV": {"from the interior of 4H-SiC": {"r2SCAN": -1.61, "HSE06": -1.59}}, "electron_barrier_shift_eV": {"r2SCAN": -0.34, "HSE06": -0.4}, "lowest_site_at_the_interface": {"relaxed_in": "r2SCAN", "place": "the first atomic layer of 4H-SiC", "sort": "in place of Si", "height_over_the_boundary_A": -0.9, "neighbours": "3 C at 1.87 Å and 3 Ti at 2.63 Å", "replaces_atom": 60}, "barriers_eV": {"r2SCAN": {"clean": {"for electrons": 0.95, "for holes": 1.65}, "doped": {"for electrons": 0.61, "for holes": 1.99}}, "HSE06": {"clean": {"for electrons": 1.06, "for holes": 2.08}, "doped": {"for electrons": 0.66, "for holes": 2.48}}}, "at_a_lower_density_in_r2SCAN": {"dopant_density_in_1e14_per_cm2": 0.76, "segregation_energy_eV": {"from the interior of 4H-SiC": -1.45}, "electron_barrier_shift_eV": -0.09, "neighbours_at_the_interface": "3 C at 1.85 Å and 3 Ti at 2.61 to 2.62 Å"}, "sites": [{"relaxed_in": "r2SCAN", "place": "the interior of 4H-SiC", "sort": "in place of Si", "height_over_the_boundary_A": -13.6, "neighbours": "4 C at 1.81 to 1.85 Å", "replaces_atom": 38, "counts_as_the_interface": false, "energy_eV": {"r2SCAN": 1.63}, "raises_the_upper_ends_levels_against_the_lowers_by_eV": {"r2SCAN": 0.63}}, {"relaxed_in": "r2SCAN", "place": "the interior of 4H-SiC", "sort": "in place of Si", "height_over_the_boundary_A": -11.1, "neighbours": "4 C at 1.83 to 1.84 Å", "replaces_atom": 40, "counts_as_the_interface": false, "energy_eV": {"r2SCAN": 1.61, "HSE06": 1.59}, "raises_the_upper_ends_levels_against_the_lowers_by_eV": {"r2SCAN": 0.64}}, {"relaxed_in": "r2SCAN", "place": "the fifth atomic layer of 4H-SiC", "sort": "in place of Si", "height_over_the_boundary_A": -6.0, "neighbours": "4 C at 1.81 to 1.85 Å", "replaces_atom": 56, "counts_as_the_interface": false, "energy_eV": {"r2SCAN": 1.38}, "raises_the_upper_ends_levels_against_the_lowers_by_eV": {"r2SCAN": 0.6}}, {"relaxed_in": "r2SCAN", "place": "the third atomic layer of 4H-SiC", "sort": "in place of Si", "height_over_the_boundary_A": -3.5, "neighbours": "4 C at 1.76 to 1.85 Å", "replaces_atom": 58, "counts_as_the_interface": true, "energy_eV": {"r2SCAN": 0.93, "HSE06": 0.89}, "electron_barrier_shift_eV": {"r2SCAN": -0.65, "HSE06": -0.76}}, {"relaxed_in": "r2SCAN", "place": "the first atomic layer of 4H-SiC", "sort": "in place of Si", "height_over_the_boundary_A": -0.9, "neighbours": "3 C at 1.87 Å and 3 Ti at 2.63 Å", "replaces_atom": 60, "counts_as_the_interface": true, "energy_eV": {"r2SCAN": 0.0, "HSE06": 0.0}, "electron_barrier_shift_eV": {"r2SCAN": -0.34, "HSE06": -0.4}}], "change_in_an_electrons_potential_energy": {"about": "In r²SCAN, with the dopant on that lowest site: the median over the other atoms in slices of 4 Å, against the deep atoms of 4H-SiC.", "height_over_the_boundary_A": [-24, -22, -18, -14, -10, -6, -2, 2, 7, 10, 13, 17], "eV": [0.01, 0.0, 0.0, 0.0, 0.0, 0.01, -0.01, 0.32, 0.34, 0.34, 0.34, 0.34]}, "structures": {"about": "Cartesian positions in Å, both relaxed in r²SCAN. The doped one has the lowest site at the interface, and began from PET-MAD's relaxed structure. Atoms count from 1.", "cell": [[6.1552, 0.0, 0.0], [-3.0776, 5.3306, 0.0], [0.0, 0.0, 55.9466]], "boundary_z": 31.84, "held_atoms": [1, 2, 9, 10, 17, 18, 25, 26, 33, 34, 35, 36, 100, 101, 105, 106, 110, 111, 115, 116, 117, 118, 119, 120], "clean": ["C 6.144 0.008 7.600", "Si 1.528 4.450 8.190", "C 1.528 4.450 10.075", "Si -0.011 3.562 10.710", "C -0.011 3.562 12.601", "Si 1.528 4.450 13.229", "C 1.528 4.450 15.113", "Si 6.144 0.008 15.748", "C 4.606 2.673 7.600", "Si 3.067 1.785 8.190", "C 3.067 1.785 10.075", "Si 1.528 0.896 10.710", "C 1.528 0.897 12.601", "Si 3.067 1.785 13.229", "C 3.067 1.785 15.113", "Si 4.606 2.674 15.748", "C 3.067 0.008 7.600", "Si -1.550 4.450 8.190", "C -1.550 4.450 10.075", "Si 3.067 3.562 10.710", "C 3.067 3.562 12.601", "Si -1.550 4.450 13.229", "C -1.550 4.450 15.113", "Si 3.067 0.008 15.748", "C 1.528 2.673 7.600", "Si -0.011 1.785 8.190", "C -0.011 1.785 10.075", "Si 4.606 0.896 10.710", "C 4.606 0.897 12.601", "Si -0.011 1.785 13.229", "C -0.011 1.785 15.113", "Si 1.528 2.674 15.748", "H 6.144 0.008 6.500", "H 4.606 2.673 6.500", "H 3.067 0.008 6.500", "H 1.528 2.673 6.500", "C 6.145 0.009 17.639", "Si 1.528 4.451 18.267", "C 1.529 4.451 20.152", "Si -0.010 3.562 20.786", "C 4.606 2.674 17.639", "Si 3.067 1.785 18.267", "C 3.067 1.786 20.152", "Si 1.529 0.897 20.786", "C 3.067 0.008 17.639", "Si -1.549 4.451 18.267", "C -1.549 4.451 20.152", "Si 3.067 3.562 20.786", "C 1.528 2.674 17.639", "Si -0.011 1.785 18.267", "C -0.010 1.786 20.152", "Si 4.606 0.897 20.786", "C -0.010 3.562 22.677", "Si 1.529 4.451 23.305", "C 1.530 4.451 25.190", "Si 6.146 0.009 25.825", "C 6.147 0.009 27.717", "Si 1.531 4.451 28.342", "C 1.532 4.451 30.221", "Si -0.007 3.562 30.856", "C 4.607 0.897 22.677", "Si -0.010 1.786 23.305", "C -0.009 1.786 25.190", "Si 1.530 2.674 25.825", "C 1.530 2.674 27.717", "Si -0.008 1.786 28.342", "C -0.007 1.786 30.221", "Si 4.610 0.897 30.856", "Ti 4.614 2.675 35.059", "Ti 3.082 1.785 37.312", "Ti -1.547 4.452 32.831", "Ti 3.076 0.009 35.059", "Ti -1.534 4.451 37.312", "Ti -0.008 1.787 32.831", "C 3.068 3.562 22.677", "Si -1.549 4.451 23.305", "C -1.548 4.451 25.190", "Si 3.068 0.009 25.825", "C 3.069 0.009 27.717", "Si -1.547 4.451 28.342", "C -1.546 4.451 30.221", "Si 3.071 3.562 30.856", "C 1.529 0.897 22.677", "Si 3.068 1.786 23.305", "C 3.068 1.786 25.190", "Si 4.607 2.674 25.825", "C 4.608 2.674 27.717", "Si 3.069 1.786 28.342", "C 3.071 1.786 30.221", "Si 1.532 0.897 30.856", "Ti 1.537 2.675 35.059", "Ti 0.005 1.785 37.312", "Ti 1.531 4.452 32.831", "Ti 6.153 0.009 35.059", "Ti 1.543 4.451 37.312", "Ti 3.069 1.787 32.831", "Ti 0.003 0.012 39.539", "Ti 1.542 4.457 41.777", "Ti -0.004 0.022 43.997", "Ti 1.534 4.468 46.282", "Ti -0.005 0.026 48.515", "Ti -1.536 2.678 39.539", "Ti 3.081 1.792 41.777", "Ti -1.543 2.688 43.997", "Ti 3.073 1.803 46.282", "Ti -1.544 2.692 48.515", "Ti 3.080 0.012 39.539", "Ti -1.536 4.457 41.777", "Ti 3.073 0.022 43.997", "Ti -1.544 4.468 46.282", "Ti 3.073 0.026 48.515", "Ti 1.542 2.678 39.539", "Ti 0.003 1.792 41.777", "Ti 1.535 2.688 43.997", "Ti -0.005 1.803 46.282", "Ti 1.534 2.692 48.515", "H 3.073 3.580 49.447", "H 4.612 0.915 49.447", "H -0.005 3.580 49.447", "H 1.534 0.915 49.447"], "doped": ["C 6.144 0.008 7.593", "Si 1.528 4.450 8.184", "C 1.530 4.449 10.068", "Si -0.009 3.561 10.702", "C -0.006 3.560 12.593", "Si 1.533 4.448 13.220", "C 1.535 4.448 15.104", "Si 6.151 0.006 15.738", "C 4.606 2.673 7.593", "Si 3.067 1.785 8.183", "C 3.069 1.784 10.067", "Si 1.530 0.895 10.702", "C 1.532 0.895 12.592", "Si 3.071 1.783 13.220", "C 3.073 1.783 15.104", "Si 4.612 2.671 15.738", "C 3.067 0.008 7.593", "Si -1.550 4.450 8.183", "C -1.548 4.449 10.067", "Si 3.069 3.561 10.702", "C 3.071 3.560 12.593", "Si -1.545 4.448 13.220", "C -1.543 4.448 15.104", "Si 3.074 0.006 15.738", "C 1.528 2.673 7.593", "Si -0.011 1.785 8.184", "C -0.009 1.784 10.068", "Si 4.608 0.896 10.702", "C 4.610 0.895 12.593", "Si -0.006 1.783 13.220", "C -0.004 1.783 15.104", "Si 1.535 2.671 15.738", "H 6.144 0.008 6.494", "H 4.606 2.673 6.494", "H 3.067 0.008 6.494", "H 1.528 2.673 6.494", "C 6.153 0.004 17.629", "Si 1.537 4.446 18.256", "C 1.539 4.444 20.141", "Si 0.000 3.555 20.776", "C 4.614 2.669 17.629", "Si 3.076 1.780 18.256", "C 3.078 1.778 20.140", "Si 1.539 0.889 20.774", "C 3.075 0.004 17.629", "Si -1.541 4.446 18.256", "C -1.539 4.444 20.141", "Si 3.078 3.555 20.774", "C 1.537 2.669 17.629", "Si -0.002 1.781 18.256", "C 0.000 1.779 20.141", "Si 4.617 0.889 20.774", "C 0.002 3.553 22.668", "Si 1.542 4.441 23.293", "C 1.543 4.441 25.178", "Si 6.158 -0.002 25.819", "C 6.158 0.000 27.726", "Si 1.534 4.437 28.327", "C 1.506 4.423 30.210", "P 0.002 3.555 30.900", "C 4.618 0.887 22.665", "Si 0.002 1.774 23.293", "C 0.003 1.773 25.178", "Si 1.542 2.664 25.809", "C 1.542 2.665 27.696", "Si 0.003 1.786 28.327", "C 0.003 1.820 30.210", "Si 4.597 0.903 30.885", "Ti 4.630 2.677 35.074", "Ti 3.082 1.783 37.321", "Ti -1.539 4.447 32.834", "Ti 3.080 -0.008 35.074", "Ti -1.534 4.449 37.321", "Ti 0.005 1.772 32.832", "C 3.079 3.553 22.664", "Si -1.538 4.441 23.293", "C -1.537 4.441 25.178", "Si 3.081 -0.002 25.809", "C 3.081 0.000 27.697", "Si -1.527 4.437 28.327", "C -1.501 4.423 30.210", "Si 3.080 3.531 30.885", "C 1.541 0.887 22.665", "Si 3.080 1.776 23.291", "C 3.081 1.775 25.175", "Si 4.620 2.664 25.809", "C 4.620 2.665 27.697", "Si 3.081 1.777 28.326", "C 3.080 1.778 30.186", "Si 1.563 0.903 30.886", "Ti 1.530 2.675 35.074", "Ti 0.004 1.783 37.321", "Ti 1.548 4.445 32.832", "Ti 6.154 0.005 35.063", "Ti 1.543 4.448 37.321", "Ti 3.085 1.778 32.887", "Ti 0.003 0.011 39.546", "Ti 1.540 4.458 41.780", "Ti -0.004 0.023 44.000", "Ti 1.534 4.469 46.282", "Ti -0.005 0.026 48.515", "Ti -1.537 2.676 39.547", "Ti 3.079 1.793 41.783", "Ti -1.543 2.688 44.001", "Ti 3.073 1.803 46.282", "Ti -1.544 2.692 48.515", "Ti 3.081 0.013 39.547", "Ti -1.537 4.458 41.780", "Ti 3.074 0.022 44.001", "Ti -1.544 4.469 46.282", "Ti 3.073 0.026 48.515", "Ti 1.543 2.675 39.546", "Ti 0.001 1.793 41.780", "Ti 1.535 2.688 44.001", "Ti -0.005 1.803 46.282", "Ti 1.534 2.692 48.515", "H 3.073 3.580 49.447", "H 4.612 0.915 49.447", "H -0.005 3.580 49.447", "H 1.534 0.915 49.447"]}, "notes_on_the_results": {"warnings": ["The clean cell has a built-in field, so its band edges are followed to the boundary, and in r²SCAN its barriers change by 0.02 eV for each Å by which that is placed differently.", "In r²SCAN a site about halfway to the interior of 4H-SiC differs from the like site there by −0.23 eV, so that reference depends on its depth or its neighbours.", "In r²SCAN the segregation energy from 4H-SiC changes by +0.16 eV at the lower density, so the main value isn't a lone dopant's."]}, "run_times": ["r²SCAN relaxation in our DFT code, 15 runs (120 atoms): 137 to 530 s each on 16 vCPUs (AMD EPYC).", "search of the dopant's sites with the learned potential PET-MAD (120 atoms): 208 s on 16 vCPUs (AMD EPYC).", "r²SCAN single point in our DFT code, 18 runs (120 atoms): 79 to 475 s each on 16 vCPUs (AMD EPYC).", "HSE06 single point in our DFT code, 8 runs (120 atoms): 190 to 607 s each on 32 vCPUs (AMD EPYC, Intel Xeon).", "r²SCAN relaxation in our DFT code, 3 runs (480 atoms): 293 to 814 s each on 32 vCPUs (AMD EPYC).", "r²SCAN single point in our DFT code, 3 runs (480 atoms): 290 to 890 s each on 32 vCPUs (AMD EPYC).", "r²SCAN band edges of a bulk crystal in our DFT code, 2 runs (8 atoms): 7 s each on 16 vCPUs (AMD EPYC).", "HSE06 band edges of a bulk crystal in our DFT code (8 atoms): 13 s on 16 vCPUs (AMD EPYC)."]}